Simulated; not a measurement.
{"title": "The residual resistivity of Cu (fcc) with I on sites of Cu, 2.9 for each 100 of all its sites", "composition, at.%": {"Cu": 97.1, "I": 2.9}, "the perfect crystal": "Cu (fcc), Fm-3m (225)", "series": ["The residual resistivity of Cu (fcc) with I on sites of Cu", "The residual resistivity of Cu (fcc) with defects, about 3 for each 100 of all the crystal's sites", "The residual resistivity of metals with I on sites of the host, about 3 for each 100 of all the crystal's sites"], "method": "The Kubo–Greenwood formula, summed by our own script on the levels and velocities of plane-wave PAW DFT in VASP 6.6.1, in r²SCAN, PBEsol and LDA, all on structures that PBEsol relaxed at 400 eV on 2×2×2 k-points. Each method has one self-consistent run on each cell, on 8 other inequivalent k-points, at 400 eV, with a Gaussian smearing of 0.1 eV and the PBE PAW datasets Cu and I. The runs have no spin, and no moments were tried. A periodic cell conducts perfectly by itself, so each one's conductivity, as a mean over directions, was summed with an added scattering rate η of 0.1 to 0.5 eV (a Lorentzian's half width), and fitted to 1/(ρ + aη) + cη. The result is the cells' mean ρ, and the extrapolation is our own. The atoms are at rest, so it leaves out phonons, as well as grain boundaries, surfaces, spin–orbit coupling and localisation beyond the cell.", "structures found by": "Three supercells of different shapes each had 208 Cu sites. In each, 6 random Cu atoms were replaced by I. Each cell was shaken and relaxed on the learned potential PET-MAD, and PBEsol then relaxed its atoms and its cell. The disorder is frozen in, and wasn't annealed. We didn't calculate whether the crystal would hold so much, or would hold it in this form, so a real film may instead have other defects, clusters or a second phase.", "our tests": "We compared about 680 of our results with about 3 defects for each 100 sites, in PBEsol, with the dilute limit by another method and program, which they needn't match exactly. In hosts with ample carriers, about 530 defects with no spin gave a median of 0.99 times that limit, with four fifths between 0.78 and 1.22 times, and all between 0.3 and 2.5. Another 70 weak scatterers, whose limit is under 5 µΩ·cm, gave 0.8 to 2.3 times, and 34 that were run with spin 0.2 to 1.9. In semimetals and other hosts with few carriers, 46 gave 0.1 to 3.3 times. That leaves out the cases that we call unresolved and ten whose guests lay in another place, and no larger amount was compared. The functionals share these errors, so their spread is no bound on them.", "lab check": "This method narrowly passed its lab check on crystals. r²SCAN (or PBEsol, for three with moments) was off by a factor of 1.32 on average, where our limit for passing is 1.35, against the measured residual resistivities of 21 crystals with 2 to 26% of vacancies or solutes. It gave 0.6 to 1.3 times the measured value, but 3.5 times for one nitride whose perfect crystal is unstable. It put in the right order all ten pairs that differ only in amount, and whose measured values differ by over 20%. None had interstitials or exchanged atoms, and none was of NiAl, TiN, Ru, Mo, Rh or Ir.", "results": {"r²SCAN": {"the residual resistivity, in µΩ·cm": 22.0, "the same from each cell alone, µΩ·cm": [23.6, 21.1, 21.2], "the same from η of 0.2 to 0.6 eV, µΩ·cm": 23.4, "the same for the perfect crystal, which should give zero, µΩ·cm": 0.0, "states at the Fermi level, per eV and atom": 0.28, "the perfect crystal's states there": 0.29}, "PBEsol": {"the residual resistivity, in µΩ·cm": 21.6, "the same from each cell alone, µΩ·cm": [22.7, 20.9, 21.2], "the same from η of 0.2 to 0.6 eV, µΩ·cm": 22.9, "the same for the perfect crystal, which should give zero, µΩ·cm": 0.0, "states at the Fermi level, per eV and atom": 0.3, "the perfect crystal's states there": 0.31}, "LDA": {"the residual resistivity, in µΩ·cm": 21.5, "the same from each cell alone, µΩ·cm": [22.5, 20.8, 21.2], "the same from η of 0.2 to 0.6 eV, µΩ·cm": 22.8, "the same for the perfect crystal, which should give zero, µΩ·cm": 0.0, "states at the Fermi level, per eV and atom": 0.29, "the perfect crystal's states there": 0.31}}, "the methods' range, as % of their mean": 2, "the resistivity over the number of defects for each 100 of all the sites, µΩ·cm": {"r²SCAN": 7.6, "PBEsol": 7.5, "LDA": 7.5}, "each element's rough share of the states at the Fermi level within the atoms' spheres, in r²SCAN, %": {"Cu": 98, "I": 2}, "the relaxed cells, in PBEsol": {"density, g/cm³": 9.22, "the perfect crystal's density, g/cm³": 9.37, "swelling over the perfect crystal with as many sites, % by volume (unsure by 0.5 points or more)": 4.6, "the largest principal strain of any cell against the perfect crystal, at equal volumes, % (unsure by up to 2 points)": 0.7, "rms move of the atoms from their sites, Å": 0.14, "shortest and typical distance from an atom of the first element to the nearest of the second, Å": {"I–I": [3.09, 3.87], "I–Cu": [2.46, 2.6], "Cu–Cu": [2.3, 2.47]}}, "the first cell": {"vectors, Å": [[3.617, -9.031, 9.02], [3.627, -7.243, -10.847], [12.642, 5.409, -0.002]], "atoms, Å": [["Cu", 16.21, -3.52, -8.9], ["Cu", 16.34, -5.48, -7.1], ["Cu", 16.26, -7.27, -5.39], ["Cu", 14.49, -10.81, -3.61], ["Cu", 16.28, -9.01, -3.6], ["Cu", 18.07, -7.22, -3.61], ["Cu", 14.59, -12.45, -1.71], ["Cu", 16.33, -10.74, -1.8], ["Cu", 18.08, -8.95, -1.79], ["Cu", 10.99, -5.37, -8.93], ["Cu", 12.64, -3.46, -8.97], ["Cu", 14.46, -1.71, -8.98], ["Cu", 9.14, -9.08, -7.18], ["Cu", 10.9, -7.29, -7.13], ["Cu", 12.58, -5.45, -7.02], ["Cu", 14.42, -3.54, -7.09], ["Cu", 9.03, -10.87, -5.44], ["Cu", 10.86, -9.1, -5.39], ["Cu", 12.66, -7.3, -5.35], ["Cu", 14.46, -5.47, -5.36], ["Cu", 16.25, -3.65, -5.39], ["Cu", 9.01, -12.6, -3.63], ["Cu", 10.82, -10.85, -3.62], ["Cu", 12.66, -9.08, -3.59], ["Cu", 14.46, -7.26, -3.59], ["Cu", 16.27, -5.45, -3.61], ["Cu", 8.94, -14.34, -1.8], ["Cu", 10.84, -12.58, -1.79], ["Cu", 12.67, -10.83, -1.79], ["Cu", 14.48, -9.03, -1.8], ["Cu", 16.27, -7.21, -1.81], ["Cu", 14.51, -10.73, 0.04], ["Cu", 16.29, -8.96, 0.0], ["Cu", 18.08, -7.18, 0.01], ["Cu", 5.3, -7.13, -8.99], ["Cu", 7.27, -5.31, -8.9], ["Cu", 9.13, -3.46, -8.9], ["Cu", 5.35, -9.04, -7.13], ["Cu", 7.29, -7.21, -7.21], ["Cu", 9.13, -5.42, -7.21], ["Cu", 10.9, -3.58, -7.17], ["Cu", 12.66, -1.74, -7.18], ["Cu", 14.46, 0.05, -7.22], ["Cu", 5.44, -10.88, -5.39], ["Cu", 7.25, -9.07, -5.43], ["Cu", 9.06, -7.29, -5.43], ["Cu", 10.82, -5.47, -5.37], ["Cu", 12.64, -3.62, -5.36], ["Cu", 14.45, -1.83, -5.41], ["Cu", 7.25, -10.85, -3.62], ["Cu", 9.05, -9.09, -3.62], ["Cu", 10.85, -7.29, -3.61], ["Cu", 12.64, -5.47, -3.61], ["Cu", 14.45, -3.66, -3.61], ["Cu", 7.23, -12.59, -1.8], ["Cu", 9.05, -10.84, -1.8], ["Cu", 10.86, -9.06, -1.81], ["Cu", 12.65, -7.26, -1.82], ["Cu", 14.45, -5.44, -1.82], ["Cu", 16.28, -3.65, -1.82], ["Cu", 7.22, -14.36, 0.03], ["Cu", 9.06, -12.6, 0.02], ["Cu", 10.88, -10.81, 0.01], ["Cu", 12.66, -9.02, -0.02], ["Cu", 14.45, -7.21, -0.03], ["Cu", 16.26, -5.41, -0.03], ["Cu", 12.72, -10.77, 1.82], ["Cu", 14.46, -8.97, 1.77], ["Cu", 16.25, -7.18, 1.76], ["Cu", 3.6, -7.2, -7.17], ["Cu", 5.48, -5.42, -7.26], ["Cu", 7.31, -3.58, -7.24], ["Cu", 5.48, -7.25, -5.44], ["Cu", 7.3, -5.46, -5.47], ["Cu", 9.08, -3.64, -5.45], ["Cu", 10.86, -1.8, -5.43], ["Cu", 12.56, 0.05, -5.49], ["Cu", 5.47, -9.09, -3.63], ["Cu", 7.28, -7.3, -3.65], ["Cu", 9.04, -5.5, -3.64], ["Cu", 10.81, -3.69, -3.63], ["Cu", 12.54, -1.9, -3.59], ["Cu", 5.44, -10.83, -1.81], ["Cu", 7.27, -9.08, -1.82], ["Cu", 9.06, -7.29, -1.83], ["Cu", 10.84, -5.49, -1.84], ["Cu", 12.61, -3.68, -1.83], ["Cu", 14.42, -1.95, -1.76], ["Cu", 7.25, -10.82, 0.01], ["Cu", 9.07, -9.05, -0.01], ["Cu", 10.86, -7.25, -0.02], ["Cu", 12.63, -5.44, -0.03], ["Cu", 14.43, -3.66, -0.01], ["Cu", 7.26, -12.6, 1.8], ["Cu", 9.08, -10.81, 1.79], ["Cu", 10.87, -9.02, 1.78], ["Cu", 12.65, -7.21, 1.76], ["Cu", 14.43, -5.4, 1.75], ["Cu", 16.24, -3.61, 1.76], ["Cu", 12.7, -9.0, 3.55], ["Cu", 14.44, -7.18, 3.53], ["Cu", 16.19, -5.37, 3.52], ["Cu", 3.74, -5.44, -5.53], ["Cu", 5.56, -3.64, -5.56], ["Cu", 7.33, -1.83, -5.52], ["Cu", 3.73, -7.34, -3.64], ["Cu", 5.53, -5.51, -3.67], ["Cu", 7.3, -3.7, -3.69], ["Cu", 9.08, -1.87, -3.68], ["Cu", 10.81, -0.01, -3.66], ["Cu", 12.49, 1.91, -3.67], ["Cu", 5.51, -7.33, -1.84], ["Cu", 7.29, -5.53, -1.85], ["Cu", 9.04, -3.73, -1.85], ["Cu", 10.78, -1.94, -1.83], ["Cu", 12.43, -0.12, -1.73], ["Cu", 5.44, -9.04, -0.01], ["Cu", 7.27, -7.29, -0.01], ["Cu", 9.06, -5.51, -0.02], ["Cu", 10.8, -3.7, -0.02], ["Cu", 12.58, -1.91, -0.01], ["Cu", 14.38, -0.14, 0.0], ["Cu", 5.42, -10.78, 1.76], ["Cu", 7.26, -9.02, 1.78], ["Cu", 9.07, -7.25, 1.8], ["Cu", 10.84, -5.44, 1.78], ["Cu", 12.61, -3.64, 1.78], ["Cu", 14.43, -1.88, 1.78], ["Cu", 7.24, -10.8, 3.53], ["Cu", 9.06, -9.03, 3.57], ["Cu", 10.87, -7.21, 3.56], ["Cu", 12.64, -5.39, 3.56], ["Cu", 14.42, -3.6, 3.57], ["Cu", 12.73, -7.2, 5.31], ["Cu", 14.4, -5.35, 5.36], ["Cu", 16.17, -3.55, 5.35], ["Cu", 5.41, -12.52, 3.5], ["Cu", 3.88, -3.67, -3.9], ["Cu", 5.59, -1.88, -3.82], ["Cu", 7.34, -0.09, -3.78], ["Cu", 3.77, -5.61, -1.8], ["Cu", 5.57, -3.77, -1.86], ["Cu", 7.34, -1.92, -1.9], ["Cu", 9.12, -0.1, -1.86], ["Cu", 10.82, 1.81, -1.83], ["Cu", 12.49, 3.7, -1.86], ["Cu", 3.62, -7.28, -0.01], ["Cu", 5.5, -5.55, -0.02], ["Cu", 7.31, -3.77, -0.03], ["Cu", 9.01, -1.94, -0.02], ["Cu", 10.7, -0.17, -0.01], ["Cu", 12.46, 1.67, 0.06], ["Cu", 5.43, -7.26, 1.78], ["Cu", 7.27, -5.51, 1.8], ["Cu", 9.03, -3.69, 1.8], ["Cu", 10.78, -1.91, 1.81], ["Cu", 12.63, -0.21, 1.82], ["Cu", 5.39, -9.0, 3.54], ["Cu", 7.21, -7.22, 3.56], ["Cu", 9.05, -5.42, 3.58], ["Cu", 10.83, -3.62, 3.59], ["Cu", 12.62, -1.86, 3.63], ["Cu", 14.41, -0.07, 3.61], ["Cu", 5.24, -10.73, 5.27], ["Cu", 7.18, -8.98, 5.3], ["Cu", 8.97, -7.21, 5.26], ["Cu", 10.86, -5.32, 5.33], ["Cu", 12.65, -3.58, 5.41], ["Cu", 14.43, -1.78, 5.41], ["Cu", 12.75, -5.29, 7.23], ["Cu", 14.45, -3.49, 7.21], ["Cu", 14.04, 1.76, -1.62], ["Cu", 5.54, -0.23, -2.11], ["Cu", 3.63, -3.95, -0.04], ["Cu", 5.71, -1.96, -0.07], ["Cu", 7.33, -0.11, 0.03], ["Cu", 9.06, 1.84, -0.01], ["Cu", 10.84, 3.74, -0.02], ["Cu", 3.59, -5.53, 1.81], ["Cu", 5.53, -3.78, 1.76], ["Cu", 7.26, -1.91, 1.84], ["Cu", 8.94, -0.14, 1.86], ["Cu", 3.58, -7.22, 3.58], ["Cu", 5.41, -5.45, 3.58], ["Cu", 7.23, -3.65, 3.6], ["Cu", 9.02, -1.88, 3.65], ["Cu", 10.81, -0.15, 3.74], ["Cu", 5.36, -7.2, 5.34], ["Cu", 7.22, -5.36, 5.34], ["Cu", 9.03, -3.61, 5.41], ["Cu", 10.84, -1.85, 5.47], ["Cu", 5.23, -8.92, 7.16], ["Cu", 7.14, -7.04, 6.98], ["Cu", 8.96, -5.28, 7.22], ["Cu", 1.38, -1.82, 0.05], ["Cu", 9.23, -5.06, -10.57], ["Cu", 1.65, -3.78, 1.78], ["Cu", 5.68, 0.07, 1.91], ["Cu", 3.59, -3.74, 3.68], ["Cu", 3.59, -5.43, 5.41], ["Cu", 3.57, -7.13, 7.22], ["Cu", 19.81, -10.74, -1.8], ["I", 14.47, 0.06, -3.56], ["I", 10.78, -7.19, 7.18], ["I", 3.4, -2.13, -1.95], ["I", 10.78, 1.77, 1.96], ["I", 3.9, 0.45, -0.16], ["I", 3.55, -2.0, 1.79]]}, "run_times": ["relaxations with the learned potential PET-MAD, and not DFT, 4 runs (208 atoms): 42 to 56 s each on 4 vCPUs (AMD EPYC).", "PBEsol relaxation, in VASP, 7 runs (208 atoms): 903 to 9,128 s each on 32 vCPUs (AMD EPYC, Intel Xeon).", "r²SCAN single point with optical matrix elements, in VASP, 6 runs (208 atoms): 2,275 to 7,041 s each on 32 vCPUs (AMD EPYC, Intel Xeon).", "PBEsol single point with optical matrix elements, in VASP, 6 runs (208 atoms): 2,152 to 4,884 s each on 32 vCPUs (AMD EPYC, Intel Xeon).", "LDA single point with optical matrix elements, in VASP, 6 runs (208 atoms): 2,284 to 8,078 s each on 32 vCPUs (AMD EPYC, Intel Xeon)."]}